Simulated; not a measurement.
{"formula": "K3Mo10O30", "space_group": "C2/m", "property": "relaxed structure and ground state", "method": {"name": "revPBE", "program": "dft", "in_general": "The crystal is relaxed with density functional theory in a plane-wave PAW code, using revPBE, a GGA functional, with spin. DFT starts from a learned potential's guess (PET-MAD or PET-OMat) where that lies near the starting structure, and from the starting structure too where the guess goes far. A few collinear magnetic orders are tried wherever a moment survives, and the relaxation keeps the starting symmetry unless such an order lowers it. All this is at 0 K, for perfectly ordered crystals, without zero-point energy, spin–orbit coupling, a Hubbard U or long-range dispersion forces."}, "values": {"volume_Å3_per_atom": 16.01, "density_g_per_cm3": 3.75, "formation_energy_eV_per_atom": -1.898, "band_gap_eV": 0.0, "magnetic_order": "none"}, "structure": {"cell": {"a": 20.124, "b": 7.598, "c": 10.639, "beta": 122.15}, "sites": [["K", "2a", 0, 0, 0], ["K", "4i", 0.3108, 0, 0.7649], ["Mo", "4i", 0.2848, 0, 0.3365], ["Mo", "8j", 0.0711, 0.245, 0.4511], ["Mo", "8j", 0.141, 0.2509, 0.8467], ["O", "4e", 0.25, 0.25, 0], ["O", "4i", 0.074, 0, 0.4844], ["O", "4i", 0.145, 0, 0.8299], ["O", "4i", 0.1931, 0, 0.1777], ["O", "4i", 0.2665, 0, 0.4774], ["O", "4i", 0.3451, 0, 0.1891], ["O", "4i", 0.4216, 0, 0.5166], ["O", "8j", 0.0403, 0.2517, 0.6494], ["O", "8j", 0.0995, 0.2757, 0.9493], ["O", "8j", 0.0868, 0.2426, 0.3089], ["O", "8j", 0.177, 0.2605, 0.6504]], "relaxed_in": "revPBE", "starting_structure": "a measured one from the Crystallography Open Database", "before_relaxation": {"space_group": "C2/m", "cell": {"a": 18.255, "b": 7.564, "c": 9.894, "beta": 117.6}, "sites": [["K", "2a", 0, 0, 0], ["K", "4i", 0.3118, 0, 0.7803], ["Mo", "4i", 0.2741, 0, 0.3264], ["Mo", "8j", 0.0795, 0.2446, 0.4572], ["Mo", "8j", 0.1385, 0.2501, 0.8463], ["O", "4e", 0.25, 0.25, 0], ["O", "4i", 0.0801, 0, 0.4891], ["O", "4i", 0.1412, 0, 0.8305], ["O", "4i", 0.1809, 0, 0.1633], ["O", "4i", 0.2502, 0, 0.474], ["O", "4i", 0.3437, 0, 0.187], ["O", "4i", 0.4109, 0, 0.5067], ["O", "8j", 0.0379, 0.254, 0.6459], ["O", "8j", 0.0884, 0.2821, 0.9508], ["O", "8j", 0.1014, 0.2444, 0.3085], ["O", "8j", 0.1853, 0.2578, 0.661]]}}, "measured": ["Measured at an unlisted temperature: a = 18.255 Å, b = 7.564 Å, c = 9.894 Å and β = 117.60° (Zeitschrift für Kristallographie 149, 127, 1979; COD 8103530). The relaxed volume is 13.8% larger. In the measured cell, the relaxed fractional coordinates put every atom within 0.29 Å of its measured place. One K atom's nearest neighbours in the measured crystal include O at 2.93 Å, and in the relaxed one those two lie 3.29 Å apart."], "notes_on_the_results": {"notes": ["Relaxed K₃Mo₁₀O₃₀: space group C2/m, 43 atoms in the primitive cell, 16.01 Å³ per atom, 3.75 g/cm³", "Neighbours: K1 has 10 O (4 at 3.14, 2 at 3.30 and 4 at 3.34 Å). K2 has 7 O (1 at 2.69 and 6 at 3.03 to 3.23 Å) [5 more O at 3.75 to 3.86 Å]. Mo1 has 6 O (2 at 1.71 to 1.72, 2 at 1.95 and 2 at 2.37 to 2.44 Å, the nearest two 104° apart) [MoO₆ octahedron, uneven bonds, angles 72 to 104°]. Mo2 has 6 O (5 at 1.70 to 2.06 and 1 at 2.50 Å) [MoO₆ octahedron, uneven bonds, angles 73 to 110°]. Mo3 has 6 O (1 at 1.70, 4 at 1.91 to 2.00 and 1 at 2.55 Å) [MoO₆ octahedron, uneven bonds, angles 72 to 103°]. O1, O2 and O3 have 2 Mo at 1.89 to 1.92 Å (160 to 180° apart). O4 has 1 Mo at 1.71 Å and 1 K at 3.30 Å. O5 has 1 Mo at 1.72 Å and 1 K at 2.69 Å. O6 and O8 have 3 Mo (2 at 1.90 to 2.00 and 1 at 2.44 to 2.50 Å, the nearest two 145 to 146° apart). O7 has 3 Mo (2 at 1.96 and 1 at 2.37 Å, the nearest two 163° apart). O9 and O10 have 1 Mo at 1.70 Å and 2 K at 3.09 to 3.34 Å. O11 has 3 Mo (1 at 1.95, 1 at 2.06 and 1 at 2.55 Å, the nearest two 106° apart) and 1 K at 3.03 Å. The shortest Mo–Mo distance is 3.21 Å.", "Formation energy: −1.898 eV per atom, from bcc K (space group Im-3m), bcc Mo (space group Im-3m) and O₂ molecules.", "Magnetism: no moments. No lower state came from starting with parallel or opposed spins.", "Band gap (revPBE): none, so it is a metal. Its Fermi level lies about 1.2 eV above a gap of about 0.7 eV, with 3 electrons between them for every 43 atoms. The density of states at the Fermi level, averaged over about 0.1 eV, is 0.10 per eV per atom."]}, "run_times": {"this_calculation": ["The learned potential PET-MAD, first guess at the structure, which DFT may not use (43 atoms): 21 s on 4 vCPUs (AMD EPYC).", "revPBE single point, 16 runs: from 13 s (43 atoms, 16 k-points, spin-polarised) to 57 s (43 atoms, 36 k-points, spin-polarised, light settings) on 16 vCPUs, summing to 8.2 min.", "revPBE relaxation, 2 runs (43 atoms, 72 k-points): 24 s (2 steps) and 72 s (10 steps) on 16 vCPUs (Intel Xeon).", "revPBE single point with band energies (43 atoms, 72 k-points, bands at 110 k-points): 1.8 min on 16 vCPUs (Intel Xeon).", "Together these used 3.1 vCPU-hours."]}}